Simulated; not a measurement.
{"formula": "Ra2ZnTeO6", "space_group": "Fm-3m", "property": "refractive index and optical absorption", "method": {"name": "r²SCAN by independent particles, moved to HSE06's gap, without excitons, local fields, phonons or spin–orbit coupling", "program": "dft", "known_error": "In our tests on 54 crystals with direct gaps over 1.2 eV, it missed the refractive index measured below the gap by 3% on average, while Abbe numbers were about a quarter too high, and absorption near the edge was often only half the measured."}, "notes": ["If p, d or f levels of Te form a band edge, spin–orbit coupling mixes them, which can brighten a weak or forbidden transition, though not one that parity forbids.", "The onsets share the error of HSE06's gap. In our tests on 31 oxides and halides of Zn, Cd, Ga, In, Ge, Sn or Sb, HSE06's gap was nearly always narrower than the measured one, by 0.55 eV on average.", "The remaining notes are on the crystal's structure and ground state.", "Nearly all the compounds of Ra from which the hull is built are copies of like elements' compounds, so a missing competing phase is likelier than usual.", "The gap of an oxide of Zn, Cd, In or tetravalent Sn in r²SCAN is often half the real one."], "caution": "Some of these results are doubtful; see the notes after them.", "values": {"refractive_index_at_long_wavelengths": 2.04, "electronic_permittivity": 4.18, "refractive_index_at_589_nm": 2.12, "abbe_number": null, "onset_of_direct_absorption_at_1_per_μm_eV": 2.58, "onset_above_band_gap_eV": 0.34, "onset_of_direct_absorption_at_10_per_μm_eV": 5.06, "direct_absorption_at_589_nm_per_μm": 0, "efficiency_of_an_ideal_solar_cell_0.5_μm_thick_by_direct_absorption_percent": 9.9}, "structure": {"cell": {"a": 8.279}, "sites": [["Ra", "8c", 0.25, 0.25, 0.25], ["Zn", "4a", 0, 0, 0], ["Te", "4b", 0.5, 0.5, 0.5], ["O", "24e", 0.2638, 0, 0]], "relaxed_in": "r²SCAN", "starting_structure": "a guess, made by putting other elements into another crystal's structure, with its cell estimated from like compounds, by learned potentials and a fit to DFT's volumes"}, "ground_state": {"method": "r²SCAN", "program": "dft", "energy_above_hull_meV_per_atom": 0, "magnetic_order": "none"}, "notes_on_the_results": {"notes": ["Every transition is moved up by 1.06 eV, which makes the least direct gap 2.24 eV, as in HSE06. That is also its band gap.", "The transition across r²SCAN's least direct gap, at Γ, is forbidden or nearly so: its Kane energy 2|p|²/m is under 0.01 eV. The first transition at that point whose mean Kane energy is 1 eV or more lies 0.33 eV higher.", "Direct absorption that is under 1 per μm, but can still matter in a thick piece, begins at the least direct gap of 2.24 eV.", "Up to 9 eV, the mean ε₂, smoothed by 0.1 eV, has peaks of 0.95 at 5.5 eV, 3.1 at 7.6 eV and 4.1 at 8.5 eV.", "The index rises by 0.1466 from 656 to 486 nm, for an Abbe number of 7.7, which doesn't count, since the crystal absorbs at or near those wavelengths.", "Sunlight (AM1.5G) offers 9.9 mA/cm² above the band gap of 2.24 eV, of which a film 500 nm thick on a mirror, with no reflection at its front, absorbs 5.6. With only the radiative loss of a perfect absorber with that gap, a film's efficiency would be 9.9%."]}, "run_times": {"this_property": ["HSE06 single point with band energies (10 atoms, 5×5×5 k-mesh, bands at 3 k-points): 12 s on 16 vCPUs (AMD EPYC).", "r²SCAN single point with independent-particle optics, 2 runs (10 atoms, 5×5×5 k-mesh): 11 s (1 k-point for the optics, 24 empty bands) and 38 s (41 empty bands, k·p interpolation between the k-points) on 4 vCPUs.", "Together these used 6.5 vCPU-minutes."]}}